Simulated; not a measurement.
{"formula": "BaSr2Al2Sn2", "space_group": "Immm", "property": "optical response and colour of a metal", "method": {"name": "r²SCAN", "program": "dft", "known_error": "In our tests on 21 metals, its reflectance near 633 nm missed the measured one by 4 percentage points in the median, but by 19 to 28 in copper, TiN and AuAl₂, and in an earlier test by 38 in VN."}, "notes": ["The spectrum is that of independent particles, without local fields or spin–orbit coupling. The free electrons' damping isn't calculated, but taken as 0.1 eV. The transitions between bands are smeared by 0.1 eV, and their lifetimes, which would smooth peaks and dips, are left out.", "A reflectance is a flat surface's at normal incidence, and the colour is that of its mirror reflection in daylight. They and ε are means over polarisations. The film is free-standing and has that mean ε, and the sunlight is AM1.5G. The sphere is far smaller than the wavelength, and a value for a range is a mean over photon energy.", "The lowest plasmon is taken as the first energy at which ε₁ rises through zero with an ε₂ under 2, or under 5 if that zero is sharp. The strongest peak of energy loss can lie far higher."], "values": {"unscreened_plasma_energy_of_free_electrons_eV": 2.19, "least_unscreened_plasma_energy_over_polarisations_eV": 0.78, "polarisation_of_plasmon_and_onset": "along a", "lowest_plasmon_eV": 0.63, "interband_onset_eV": 0.77, "width_of_clear_window_above_plasmon_eV": 0.14, "reflectance_percent": {"450 nm": 47, "550 nm": 44, "633 nm": 42, "650 nm": 42}, "permittivity_at_633_nm": {"ε1": 11, "ε2": 16}, "interband_ε2": {"0.5 eV": 4.6, "0.75 eV": 6.0, "1 eV": 6.6, "1.25 eV": 10, "1.5 eV": 11, "2 eV": 16, "3 eV": 12, "5 eV": 5.6}, "colour_CIELAB": {"L*": 72, "a*": 0, "b*": -3, "C*": 3}, "sunlight_absorbed_by_an_opaque_piece_percent": 58, "daylight_through_a_10_nm_film_percent": 27, "width_of_hyperbolic_range_eV": 0.27, "absorption_of_a_small_sphere_in_water_um2_per_um3": {"400 to 700 nm": 12, "700 to 1350 nm": 3.9}, "mean_interband_ε2_from_800_to_2500_nm": 7.9}, "structure": {"cell": {"a": 4.537, "b": 5.131, "c": 19.993}, "sites": [["Ba", "2a", 0, 0, 0], ["Sr", "4j", 0.5, 0, 0.1829], ["Al", "4i", 0, 0, 0.4357], ["Sn", "4j", 0.5, 0, 0.3578]], "relaxed_in": "r²SCAN", "starting_structure": "a calculated one from the Open Quantum Materials Database"}, "ground_state": {"method": "r²SCAN", "program": "dft", "energy_above_hull_meV_per_atom": 0, "magnetic_order": "none"}, "notes_on_the_results": {"notes": ["The free electrons' plasma energy is 2.19 eV (2.8 along a, 2.4 along b and 0.8 along c). The plasmon is given for light polarised along a, where the crystal conducts best. With the transitions between bands, the lowest plasmon lies at 0.63 eV, where that polarisation's ε₁ rises through zero and ε₂, with the free electrons' part, is 3.6. With such a loss a zero counts only if its width is under a fifth of its energy, and this one's width is 0.11 eV, which depends on the assumed damping. By axis, the lowest plasmons are: 0.63 eV along a, none under 8 eV (a zero at 0.82 eV is too damped) along b and none under 8 eV (a zero at 0.14 eV is too damped) along c.", "Up to 8 eV, the mean ε₂ of the transitions between bands has a local peak of 18 at 2.1 eV. For light polarised along a, the ε₂ of the transitions between bands first reaches 1 at 0.77 eV. It stays under 1 from the plasmon up to 0.77 eV, which is a clear window of 0.14 eV.", "At 633 nm, by axis, ε is 16 + 22i along a, 5.6 + 6.6i along b and 12 + 18i along c. Depending on the polarisation, it reflects 50% along a, 29% along b and 47% along c, a contrast of 22 points by the unrounded values.", "Between 0.5 and 5 eV, a small sphere of it in water absorbs with its most prominent peak at 0.59 eV, where its cross-section for each volume is 6.8 μm² per μm³ and ε is −2.9 + 4.2i for the polarisation that absorbs most. By 5 eV that cross-section has risen further, to 94. The sphere's plasmon needs ε₁ near −3.5 and a small ε₂.", "From 0.3 eV, the lowest energy that is looked at, to 0.57 eV the crystal is hyperbolic: ε₁ is negative for one polarisation and positive for another, and in both larger in size than ε₂. The loss matters least at 0.37 eV, where ε is −36 + 14i along a, −21 + 16i along b and 20 + 1.5i along c. Its upper end is set by the negative ε₁, and just beyond it ε is −3.7 + 4.3i along a."]}, "run_times": {"this_property": ["r²SCAN single point with independent-particle optics (7 atoms, 320 k-points, 78 empty bands): 16 min on 4 vCPUs (AMD EPYC)."]}}